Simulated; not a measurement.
{"series": "Planar faults in fcc Ru", "what_changes": "the fault or slip", "about": "These values are gathered from the members' own records, and the series may have further members that aren't given here. A pair of members is compared in the methods that have both. The methods disagree on it if two put it in opposite orders, each by more than any stated margin, and it's otherwise too close to tell if one is within that margin. Signs are counted likewise. A percentage is null where the mean size is within the margin. Agreement between methods doesn't show that they're right.", "quantities": [{"quantity": "the fault's energy, in mJ/m²", "methods_and_checks": ["r²SCAN relaxed a member in the DFT code, with plane waves and PAW, and any other functional is a single point on that structure, scaled to its own volume but for HSE06 and TASK. Against measured intrinsic faults in eight fcc metals, three of them from compilations, the median error was 7% (11 mJ/m²) in r²SCAN, 9% in PBEsol and 21% in RPBE. Other stackings weren't checked, nor any hcp metal but Co."], "members": [{"member": "coherent twin boundary on (1 1 1)", "r2SCAN": -252.0, "PBEsol": -239.0, "RPBE": -222.0, "LDA": -244.0}, {"member": "extrinsic stacking fault on (1 1 1)", "r2SCAN": -430.0, "PBEsol": -408.0, "RPBE": -378.0, "LDA": -418.0}, {"member": "inclusion of four hexagonally stacked layers on (1 1 1)", "r2SCAN": -1169.0, "PBEsol": -1127.0, "RPBE": -1025.0, "LDA": -1160.0}, {"member": "intrinsic stacking fault on (1 1 1)", "r2SCAN": -611.0, "PBEsol": -586.0, "RPBE": -535.0, "LDA": -602.0}, {"member": "twin lamella three spacings thick on (1 1 1)", "r2SCAN": -548.0, "PBEsol": -518.0, "RPBE": -482.0, "LDA": -529.0}], "agreement": {"margin": 2.0, "all methods": {"on_each_member's_sign": {"agree": 5, "disagree": 0}, "on_each_pair's_order": {"agree": 10, "disagree": 0}}, "PBEsol against r2SCAN": {"on_each_member's_sign": {"agree": 5, "disagree": 0}, "on_each_pair's_order": {"agree": 10, "disagree": 0}, "mean_difference": 26.4, "mean_absolute_difference_as_percent_of_the_mean_size": 4.4, "mean_absolute_difference_in_changes_between_members_as_percent_of_their_mean_size": 3.3}, "RPBE against r2SCAN": {"on_each_member's_sign": {"agree": 5, "disagree": 0}, "on_each_pair's_order": {"agree": 10, "disagree": 0}, "mean_difference": 73.6, "mean_absolute_difference_as_percent_of_the_mean_size": 12.2, "mean_absolute_difference_in_changes_between_members_as_percent_of_their_mean_size": 12.5}, "LDA against r2SCAN": {"on_each_member's_sign": {"agree": 5, "disagree": 0}, "on_each_pair's_order": {"agree": 10, "disagree": 0}, "mean_difference": 11.4, "mean_absolute_difference_as_percent_of_the_mean_size": 1.9, "mean_absolute_difference_in_changes_between_members_as_percent_of_their_mean_size": 1.2}}}]}